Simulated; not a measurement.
{"formula": "LiGaSiO4", "space_group": "R3", "property": "dielectric response", "method": {"name": "r²SCAN perturbation theory, at 0 K", "program": "dft", "known_error": "In our tests against measurements, in r²SCAN, electronic permittivities of main-group and closed-shell compounds were typically 4% too high (65 crystals), and static ones under 20 were 4% off (85, mostly measured at room temperature)."}, "notes": ["The indices and the reflectance, at normal incidence, hold well below the gap and above the vibrations, and the polarisability is by Clausius and Mossotti's relation. A single permittivity is a mean over directions, and the single index and the reflectance follow from the mean electronic permittivity. The principal indices are listed lowest first, and the birefringence is their spread.", "Tensors have x along a and y in the plane of a and b, and a Born tensor is that of the atom at its site's listed position, with a row for each direction of the field. An element's sites are numbered in the structure's order.", "The listed frequencies are harmonic, at Γ and transverse, with each degenerate set given once. Stability away from Γ wasn't calculated.", "The static permittivity is for a cell that keeps its shape, so it leaves out any part from a piezoelectric strain.", "The remaining notes are on the crystal's structure and ground state.", "The gap in r²SCAN is typically 20 to 30% too narrow, by our tests."], "structure": {"cell": {"a": 13.642, "c": 9.082}, "sites": [["Li", "9b", 0.0168, 0.2069, 0], ["Li", "9b", 0.143, 0.6881, 0.1639], ["Ga", "9b", 0.0194, 0.2152, 0.3319], ["Ga", "9b", 0.1376, 0.6805, 0.4985], ["Si", "9b", 0.0126, 0.2099, 0.6666], ["Si", "9b", 0.1373, 0.6833, 0.833], ["O", "9b", 0.0016, 0.3235, 0.6655], ["O", "9b", 0.0123, 0.6714, 0.8334], ["O", "9b", 0.0733, 0.2034, 0.5141], ["O", "9b", 0.0818, 0.207, 0.81], ["O", "9b", 0.1038, 0.2149, 0.1759], ["O", "9b", 0.2024, 0.7394, 0.678], ["O", "9b", 0.2109, 0.7576, 0.974], ["O", "9b", 0.2173, 0.7682, 0.342]], "relaxed_in": "r²SCAN", "starting_structure": "a measured one from the Crystallography Open Database"}, "values": {"static_permittivity": 5.74, "electronic_permittivity": 2.68, "ionic_permittivity": 3.06, "refractive_index": 1.64, "principal_refractive_indices": [1.629, 1.629, 1.649], "birefringence": 0.02, "reflectance_below_the_gap": 0.058, "electronic_polarisability_Å3_per_formula_unit": 6.96, "static_permittivity_tensor": [[5.63, 0, 0], [0, 5.63, 0], [0, 0, 5.97]], "electronic_permittivity_tensor": [[2.65, 0, 0], [0, 2.65, 0], [0, 0, 2.72]], "born_charges_e": [{"site": "Li1", "mean": 1.05, "tensor": [[1.04, 0.03, 0.02], [0.02, 1.02, -0.02], [0.01, -0.01, 1.08]]}, {"site": "Li2", "mean": 1.05, "tensor": [[1.02, -0.03, 0], [-0.03, 1.05, -0.03], [0, 0.02, 1.08]]}, {"site": "Ga1", "mean": 2.8, "tensor": [[2.66, 0.24, -0.27], [0.07, 2.87, 0.09], [0.13, 0.2, 2.87]]}, {"site": "Ga2", "mean": 2.79, "tensor": [[2.58, 0.04, -0.18], [0.17, 2.94, -0.1], [-0.1, 0.2, 2.86]]}, {"site": "Si1", "mean": 3.12, "tensor": [[3.26, -0.13, 0.4], [0.31, 2.94, -0.06], [-0.41, -0.22, 3.16]]}, {"site": "Si2", "mean": 3.15, "tensor": [[3.05, 0, 0.28], [-0.34, 3.2, 0.39], [0.01, -0.43, 3.21]]}, {"site": "O1", "mean": -1.72, "tensor": [[-2.14, 0.45, -0.01], [0.3, -1.78, -0.01], [0.08, 0.04, -1.24]]}, {"site": "O2", "mean": -1.73, "tensor": [[-2.34, 0.19, 0], [0.32, -1.58, -0.04], [0.05, 0.04, -1.26]]}, {"site": "O3", "mean": -1.74, "tensor": [[-1.61, 0, 0.14], [-0.04, -1.14, 0.1], [0.25, 0.02, -2.46]]}, {"site": "O4", "mean": -1.76, "tensor": [[-2.33, 0.04, -0.66], [-0.07, -1.14, -0.03], [-0.47, 0.05, -1.81]]}, {"site": "O5", "mean": -1.77, "tensor": [[-2.54, 0.08, 0.37], [0.16, -1.15, 0.03], [0.47, -0.08, -1.6]]}, {"site": "O6", "mean": -1.73, "tensor": [[-1.23, -0.19, 0.05], [-0.16, -1.5, -0.02], [0.14, 0.19, -2.47]]}, {"site": "O7", "mean": -1.77, "tensor": [[-1.5, -0.61, -0.35], [-0.51, -1.96, -0.55], [-0.28, -0.4, -1.84]]}, {"site": "O8", "mean": -1.75, "tensor": [[-1.54, -0.53, 0.09], [-0.64, -2.13, 0.36], [0.26, 0.38, -1.58]]}], "infrared_active_frequencies_cm-1": [92, 102, 110, 119, 133, 136, 146, 147, 154, 163, 167, 169, 180, 191, 195, 202, 214, 222, 229, 229, 240, 263, 280, 282, 298, 306, 323, 327, 334, 345, 351, 359, 361, 378, 379, 393, 412, 420, 422, 436, 444, 447, 463, 463, 478, 479, 489, 490, 494, 496, 521, 521, 535, 543, 582, 584, 603, 606, 617, 618, 625, 626, 634, 643, 673, 678, 890, 892, 907, 913, 914, 918, 920, 921, 932, 934, 935, 949, 953, 996, 1029, 1030], "permittivity_that_each_adds": [0.0, 0.0, 0.0, 0.0, 0.0, 0.0, 0.01, 0.01, 0.0, 0.03, 0.0, 0.02, 0.03, 0.11, 0.05, 0.09, 0.04, 0.04, 0.01, 0.09, 0.17, 0.11, 0.06, 0.12, 0.01, 0.15, 0.03, 0.0, 0.01, 0.01, 0.01, 0.03, 0.08, 0.05, 0.0, 0.02, 0.22, 0.01, 0.0, 0.01, 0.06, 0.0, 0.01, 0.07, 0.03, 0.09, 0.05, 0.04, 0.01, 0.07, 0.0, 0.01, 0.0, 0.0, 0.03, 0.0, 0.04, 0.09, 0.03, 0.0, 0.04, 0.02, 0.1, 0.0, 0.01, 0.01, 0.11, 0.06, 0.0, 0.0, 0.2, 0.0, 0.01, 0.05, 0.05, 0.05, 0.01, 0.02, 0.03, 0.02, 0.01, 0.0], "other_optical_frequencies_cm-1": [], "highest_polar_longitudinal_frequency_cm-1": 1054}, "ground_state": {"method": "r²SCAN", "program": "dft", "energy_above_hull_meV_per_atom": 0, "magnetic_order": "none"}, "notes_on_the_results": {"notes": ["Of the 3.06 that the ions add to the mean permittivity, 0.22 comes from the vibration at 412 cm⁻¹ (kinetic energy 49% Li and 33% O). The lowest vibration that adds 0.1 or more is at 191 cm⁻¹ (81% O and 11% Si), and adds 0.11. The polar vibrations' mean frequency, weighted by what each adds and taken over inverse squares, is 335 cm⁻¹. That leaves out those under 180 cm⁻¹, which together add only 0.09.", "The lowest optical vibration's kinetic energy is 48% O, 38% Ga and 11% Si, and the highest one's 65% O and 34% Si."]}, "run_times": {"this_property": ["r²SCAN DFPT Γ-point phonons, permittivity and Born charges with their ground state (42 atoms, 3×3×3 k-mesh, further k-points of its own for the field's response): 2.8 min on 16 vCPUs (Intel Xeon)."]}}